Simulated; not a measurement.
{"formula": "K2CrO3(SO4)", "space_group": "P2_1/c", "property": "Bader charges", "method": {"name": "r²SCAN, with Bader's analysis of the density", "program": "our DFT code", "known_error": "In our tests on over 100 crystals, our DFT code's and VASP's mean charges of an element differed by 0.01 e in the median, and by about 0.3 e at most, in perchlorates, where our DFT code's match a calculation with all the electrons."}, "notes": ["Sites are numbered by element in the order of the structure's list, and are given only where an element's atoms differ by 0.05 e or more.", "A Bader charge is not an oxidation state: in a salt it's usually smaller, and in an alloy it also counts how the atoms share the space.", "Our own script averages the atoms' charges, and gives any maximum of the density on a bond between two like atoms of a non-metal or metalloid to those atoms.", "The remaining notes are on the crystal's structure and ground state.", "In a chromate or an alkali metal's vanadate, the gap in r²SCAN can be too wide, as four were by 15 to 23% in our tests."], "structure": {"cell": {"a": 7.351, "b": 7.347, "c": 14.634, "beta": 118.11}, "sites": [["K", "4e", 0.0255, 0.1144, 0.1555], ["K", "4e", 0.4523, 0.7207, 0.639], ["Cr", "4e", 0.0972, 0.1656, 0.42], ["S", "4e", 0.4917, 0.7125, 0.8847], ["O", "4e", 0.0321, 0.7039, 0.5435], ["O", "4e", 0.0357, 0.0074, 0.6402], ["O", "4e", 0.163, 0.219, 0.847], ["O", "4e", 0.3289, 0.0886, 0.5318], ["O", "4e", 0.3641, 0.5818, 0.8055], ["O", "4e", 0.3893, 0.7021, 0.4376], ["O", "4e", 0.4084, 0.1571, 0.1525]], "relaxed_in": "r²SCAN", "starting_structure": "a calculated one from the Materials Project"}, "values": {"mean_charges_e": {"K": 0.9, "Cr": 2.18, "S": 4.02, "O": -1.14}, "charges_of_unlike_sites_e": {"O1": -0.86, "O2": -0.8, "O3": -0.85, "O4": -1.23, "O5": -1.42, "O6": -1.42, "O7": -1.43}, "mean_basin_volumes_Å3": {"K": 19.6, "Cr": 7.3, "S": 3.8, "O": 17.6}}, "ground_state": {"method": "r²SCAN", "program": "our DFT code", "energy_above_hull_meV_per_atom": 0, "magnetic_order": "none"}, "run_times": {"this_property": ["Our DFT code, r²SCAN single point with Bader charges (44 atoms, 60 k-points): 40 s on 16 vCPUs (AMD EPYC)."]}}